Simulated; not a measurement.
{"formula": "EuZr(BO3)2", "space_group": "R-3", "property": "magnetocrystalline anisotropy and orbital moments", "method": {"name": "r²SCAN with spin–orbit coupling, in the projected form, by second variation, and then self-consistently", "program": "dft", "known_error": "On insulators of Gd and Eu in our tests, the results that passed our checks missed the measured anisotropy by up to 0.4 meV for each such atom. r²SCAN has no unique form for spins that can tilt. On 60 random magnets with small cells, in the DFT code but with older PAW data and coarser k-meshes, the spin–orbit part in its multicollinear form, which we trust less, differed from the projected form's by a median of 21%, and had the other sign for 6."}, "notes": ["These values belong to the calculated collinear order, which may well not be the real one, and another order would have others.", "A half-filled f shell has next to no orbital moment, so its own anisotropy is small. In our tests on gadolinium and on compounds of it and of europium, the results that passed our checks missed the measured anisotropy by up to 0.4 meV for each such atom in insulators, in r²SCAN, and by up to 1.8 in metals, in PBEsol. Semilocal functionals put europium's filled f levels too high, so where they come near the Fermi level the miss can be larger. In our tests on its compounds they mostly came so near that no result passed them.", "The anisotropy is for 0 K, and includes the dipolar energy. We haven't tested the orbital moments against measurements.", "The remaining notes are on the crystal's structure and ground state.", "r²SCAN can make the volume of a compound of divalent Eu 5% too small.", "r²SCAN puts europium's filled 4f states too high, so the real gap may be much wider than r²SCAN's.", "r²SCAN can choose the wrong magnetic order, or give one to a crystal that really has none."], "caution": "The crystal's structure or ground state is in some doubt; see the notes after the results.", "structure": {"cell": {"a": 5.043, "c": 16.598}, "sites": [["Eu", "3a", 0, 0, 0], ["Zr", "3b", 0, 0, 0.5], ["B", "6c", 0, 0, 0.2406], ["O", "18f", 0.038, 0.4247, 0.9083]], "relaxed_in": "r²SCAN", "starting_structure": "a calculated one, made by putting other elements into a structure from the Materials Project or the Crystallography Open Database and relaxing it with the learned potential PET-OMat"}, "values": {"anisotropy_constant_MJ_per_m3": -0.6, "anisotropy_energy_meV_per_magnetic_atom": -0.46, "easy_plane_at_right_angles_to": "c", "direction_is_clear_of_the_known_error": true, "field_that_turns_it_out_of_the_plane_T": 2.3, "spin_magnetisation_T": 0.67, "orbital_moments_μB": {"spins along c": {"Eu": -0.026, "Zr": -0.002}, "spins along a": {"Eu": -0.032, "Zr": -0.003}}}, "ground_state": {"method": "r²SCAN", "program": "dft", "energy_above_hull_meV_per_atom": 0, "magnetic_order": "ferromagnetic", "kind_of_order_is_decided_in_this_method": false}, "notes_on_the_results": {"notes": ["Spin–orbit coupling is added to the collinear state by second variation, and then self-consistently. In r²SCAN the spin moments within atomic spheres are Eu 6.77 μB. Without spin–orbit coupling, and on a rough k-mesh, the gap is about 0.7 eV. With the coupling, the narrowest in the self-consistent runs is 0.45 eV.", "The spins lie in the plane at right angles to c. Along c they cost 0.46 meV per magnetic atom more, so K = −0.60 MJ/m³.", "In meV per magnetic atom, the energy along a less that along c is made of −0.41 from spin–orbit coupling in second variation, −0.01 from making it self-consistent and −0.03 from the dipolar fields between the atoms (without a sample's shape). Half the change in each element's spin–orbit energy is Eu −0.40, Zr −0.04, B +0.00, O +0.00. That splits what two elements cause together equally between them, and would add up to the first part if second order were exact.", "Orbital moments are means over a site's atoms, projected on orthogonalised (Löwdin) atomic orbitals, in second variation, and positive where parallel to the atom's spin.", "As a magnet it has no easy axis, and so no magnetic hardness.", "The dipolar part is summed over the spin density of the run without spin–orbit coupling. It leaves out each atom's field on itself, taking an atom to be all the points that lie nearest to it.", "In its projected form, r²SCAN sees the spin density only along the direction that is being tested, so a tilt of the spins away from that direction has no exchange field.", "The finest k-mesh has 1,568 points, with a smearing of 0.05 eV. The directions are compared by their free energies at that smearing. The PAW data and the cutoff, of 594 eV, are the defaults of the DFT code.", "The remaining notes are on the crystal's structure and ground state.", "The magnetic order is undecided, since the lowest states are too close to rank with confidence.", "The gap depends on the order: in r²SCAN and on the same k-points, another state, with opposed spins and no net moment, has a gap that is 0.06 eV wider."]}, "run_times": {"this_property": ["r²SCAN single point (10 atoms, 196 k-points, spin-polarised): 7 s on 16 vCPUs (AMD EPYC).", "NumPy and SciPy, dipolar sum over the spin density: 2 s on 16 vCPUs (AMD EPYC).", "r²SCAN single point with force-theorem magnetic anisotropy, continued from the converged state (10 atoms, 196 k-points, 1,568-point k-mesh for the non-self-consistent bands, spin-polarised): 26 s on 16 vCPUs (AMD EPYC).", "r²SCAN+SOC single point, 2 runs (10 atoms, 1,568 k-points, non-collinear): 32 to 85 s each on 16 vCPUs (AMD EPYC).", "Together these used 41 vCPU-minutes."]}}